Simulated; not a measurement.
{"formula": "As2Se3", "space_group": "P2_1/c", "property": "a dopant's or impurity's charge states, levels and formation energy", "of": {"defect": "B on Se's site", "site": ["Se", "4e", 0.1281, 0.6193, 0.5974]}, "series": ["Guests on Se's site in As2Se3 (P2_1/c)", "B on Se's site in different crystals"], "results": {"r²SCAN+rVV10": {"method": {"name": "r²SCAN+rVV10 supercell at one k-point, searched from several starting structures in PBEsol, corrected for its size, and set against HSE06's band edges, with the energies of the states that are stable or nearly so from a larger supercell of 120 atoms at four k-points", "program": "VASP 6.6.1 for the supercells and the alignment of the band edges, and our DFT code for the host's permittivities, gap in HSE06 and competing phases, with our own scripts for the search, the relaxations and the size correction", "known_error": "As it's run here, against 16 measured levels of s and p elements on a site (12 in Si or Ge), this method was 0.09 eV off on average, or 7% of the gap (34% at worst), where guessing mid-gap is 31% off. That passed our mark. It gave no value for 2 more. The tests of the method as it's run here weren't blind: the calculation, and our rules for which values count, were refined after results on those cases had been seen, though nothing was fitted to them. Formation energies were checked only for 8 interstitial 3d metals in Si, and were 0.43 eV (16%) from measured ones on average, and mostly too low.", "formation_energies": "They are VASP's, all raised by 0.01 eV, which is our DFT code's difference from it on single points at a charge of −1, each with its own elements. That is because VASP's PAW files here are lighter."}, "values": {"host_band_gap_in_HSE06_eV": 2.0, "stable_charges": [1, -1], "transition_levels": [{"charges": "+1/-1", "above_valence_band_eV": 0.8, "below_conduction_band_eV": 1.2}], "formation_energy_with_fermi_level_at_valence_band_top_eV": {"+1": 1.16, "0": 2.13, "-1": 2.76, "-3": 7.48}, "formation_energy_with_fermi_level_in_mid_gap_eV": 1.76, "growth_for_these_energies": {"favours_the_defect": "most", "chemical_potentials_from_elements_at_0_K_eV": {"B": -0.24, "Se": -0.23}, "in_equilibrium_with": ["elemental As", "solid B₆As from the Materials Project"]}}, "bader_charges": {"method": "Bader's partition of r²SCAN+rVV10's density in our DFT code, on VASP's structures and spins, in units of e. They are usually much smaller than formal charges.", "by_the_cell's_charge": {"+1": {"guest": 0.33, "atom_that_it_replaces": -0.33, "nearest_neighbours": [{"element": "As", "count": 2, "mean_charge": 0.36, "in_the_perfect_crystal": 0.54}, {"element": "Se", "count": 2, "mean_charge": -0.38, "in_the_perfect_crystal": -0.39}]}, "−1": {"guest": 0.23, "atom_that_it_replaces": -0.33, "nearest_neighbours": [{"element": "As", "count": 3, "mean_charge": 0.27, "in_the_perfect_crystal": 0.54}, {"element": "Se", "count": 1, "in_the_perfect_crystal": -0.39}]}}}, "second_code": {"method": "Our DFT code repeated the stable states in r²SCAN+rVV10 as single points on VASP's structures and spins, with its own PAW files and its own energies of the elements. It then searched each for a lower electronic state, with the spin free and the atoms held. The structures, the band edges, any change in a larger supercell and any hydrogen-like estimate are taken from the first calculation, so those aren't checked.", "levels_above_valence_band": {"(+1/−1)": {"VASP_eV": 0.8, "dft_eV": 0.8, "difference_as_percent_of_the_gap": 0.1}}, "formation_energy_from_the_elements_in_mid_gap": {"VASP_eV": 1.73, "dft_eV": 1.74, "difference_as_percent": 0.8}, "search_by_charge": {"+1": "It found no state more than 0.05 eV lower.", "−1": "It found no state more than 0.05 eV lower."}}}, "HSE06": {"method": {"name": "HSE06 supercell at one k-point, with the atoms relaxed from where r²SCAN+rVV10 left them after a search in PBEsol, and corrected for its size, with r²SCAN+rVV10's changes of energy in a larger supercell of 120 atoms at four k-points", "program": "Our DFT code, after the semilocal runs in VASP 6.6.1, with our own scripts for the search, the relaxations and the size correction", "known_error": "As it's run here, against 18 measured levels of s and p elements on a site (13 in Si or Ge), this method was 0.08 eV off on average, or 9% of the gap (36% at worst), and mostly too high, where guessing mid-gap is 32% off. That passed our mark. The tests of the method as it's run here weren't blind: the calculation, and our rules for which values count, were refined after results on those cases had been seen, though nothing was fitted to them."}, "values": {"host_band_gap_eV": 2.04, "stable_charges": [1, -1], "transition_levels": [{"charges": "+1/-1", "above_valence_band_eV": 0.86, "below_conduction_band_eV": 1.17}]}}, "DD-RSH-CAM": {"method": {"name": "DD-RSH-CAM supercell at one k-point, with the atoms relaxed from where r²SCAN+rVV10 left them after a search in PBEsol, and corrected for its size, with r²SCAN+rVV10's changes of energy in a larger supercell of 120 atoms at four k-points", "program": "Our DFT code, after the semilocal runs in VASP 6.6.1, with our own scripts for the search, the relaxations and the size correction", "known_error": "As it's run here, against 16 measured levels of s and p elements on a site (13 in Si or Ge), this method was 0.10 eV off on average, or 10% of the gap (42% at worst), and mostly too high, where guessing mid-gap is 31% off. That passed our mark. It gave no value for 2 more. The tests of the method as it's run here weren't blind: the calculation, and our rules for which values count, were refined after results on those cases had been seen, though nothing was fitted to them."}, "values": {"host_band_gap_eV": 2.16, "stable_charges": [1, -1], "transition_levels": [{"charges": "+1/-1", "above_valence_band_eV": 0.94, "below_conduction_band_eV": 1.22}]}}}, "formation_energy_from_the_elements_in_mid_gap": {"about": "The guest comes from its element at 0 K, and any atom that it replaces returns to its own, so no compound limits their chemical potentials. The Fermi level is in the middle of HSE06's gap, and each method has its own lowest charge there. The elements have r²SCAN's structures and magnetic orders in each method, but for weak moments and moves worth under 0.05 eV, and any change that r²SCAN found in a larger supercell is added in each. Unless it's noted otherwise, the r²SCAN and rev-vdW-DF2 values are VASP's, shifted by our DFT code's difference from it on single points in r²SCAN. The HSE06 value comes from the same code and supercells as its levels, with no dispersion forces. The rev-vdW-DF2 value comes from single points in VASP on r²SCAN's structures and spins, at each charge within 0.5 eV of the lowest in r²SCAN. HSE06's and rev-vdW-DF2's formation energies haven't been checked against measurements.", "r²SCAN+rVV10": {"program": "VASP, shifted towards our DFT code", "charge": -1, "energy_eV": 1.74}, "HSE06": {"program": "our DFT code", "charge": -1, "energy_eV": 1.59, "by_charge_with_fermi_level_at_valence_band_top_eV": {"+1": 0.89, "−1": 2.61}}, "rev-vdW-DF2": {"program": "VASP, shifted towards our DFT code", "charge": -1, "energy_eV": 1.9}, "agreement": {"on_the_sign": "they agree", "spread_eV": 0.31, "spread_as_percent_of_the_mean_size": 18}}, "explaining_quantities": {"about": "These are for the first supercell, and the charges that came out stable, except those whose energy is only an estimate. Each functional relaxes from the last one's structure, and stops once it's predicted to gain under 8 meV more (16 in r²SCAN, after its first step), so distances may be a few hundredths of an Å off its own minimum, or still the last one's. One k-point can split bonds that should be equal, by as much as 6% for a soft centre in a narrow gap, and so a splitting of that size doesn't show a real distortion. A guest's move off its site may be false too. Orbitals are Kohn–Sham ones at the supercell's one k-point, which misses the band edges, and count from that functional's own valence-band top with no correction for the cell's charge, so they aren't transition levels. The nearest atoms needn't all be bonded.", "host_band_edges_on_r²SCAN+rVV10's_structure_with_the_mean_potentials_aligned": {"r²SCAN+rVV10": {"valence_band_top_eV": 0.0, "conduction_band_bottom_eV": 1.48}, "HSE06": {"valence_band_top_eV": -0.25, "conduction_band_bottom_eV": 1.75}}, "host_static_permittivity_in_r²SCAN_principal_values": [7.4, 12.0, 14.9], "r²SCAN+rVV10": {"moments_and_shares": "within VASP's atomic spheres", "nearest_atoms_of_the_replaced_atom_Å": {"As": [2.4, 2.42]}, "by_charge": {"+1": {"nearest_atoms_Å": {"As": [2.04, 2.05], "Se": [2.04, 2.17]}, "guest_off_its_site_Å": 1.88, "largest_move_of_a_host_atom_Å": 0.96, "the_cell's_moment_μB": 0, "highest_filled_orbital": {"eV": -0.16, "percent_on_the_guest": 0}, "lowest_empty_orbital": {"eV": 1.29, "percent_on_the_guest": 2}}, "-1": {"nearest_atoms_Å": {"Se": [2.03], "As": [2.07, 2.08, 2.08]}, "guest_off_its_site_Å": 2.03, "largest_move_of_a_host_atom_Å": 0.93, "the_cell's_moment_μB": 0, "highest_filled_orbital": {"eV": 0.3, "percent_on_the_guest": 8}, "lowest_empty_orbital": {"eV": 1.67, "percent_on_the_guest": 0}}}}, "HSE06": {"moments_and_shares": "Hirshfeld's and Voronoi's, in our DFT code", "nearest_atoms_of_the_replaced_atom_Å": {"As": [2.38, 2.41]}, "by_charge": {"+1": {"nearest_atoms_Å": {"Se": [2.02, 2.16], "As": [2.03, 2.04]}, "guest_off_its_site_Å": 1.85, "largest_move_of_a_host_atom_Å": 0.98, "the_cell's_moment_μB": 0, "highest_filled_orbital": {"eV": -0.17, "percent_on_the_guest": 0}, "lowest_empty_orbital": {"eV": 1.82, "percent_on_the_guest": 2}}, "-1": {"nearest_atoms_Å": {"Se": [2.01], "As": [2.07, 2.07, 2.08]}, "guest_off_its_site_Å": 2.02, "largest_move_of_a_host_atom_Å": 0.96, "the_cell's_moment_μB": 0, "highest_filled_orbital": {"eV": 0.32, "percent_on_the_guest": 10}, "lowest_empty_orbital": {"eV": 2.25, "percent_on_the_guest": 0}}}}, "DD-RSH-CAM": {"moments_and_shares": "Hirshfeld's and Voronoi's, in our DFT code", "nearest_atoms_of_the_replaced_atom_Å": {"As": [2.38, 2.41]}, "by_charge": {"+1": {"nearest_atoms_Å": {"Se": [2.02, 2.16], "As": [2.04, 2.05]}, "guest_off_its_site_Å": 1.84, "largest_move_of_a_host_atom_Å": 0.98, "the_cell's_moment_μB": 0, "highest_filled_orbital": {"eV": -0.18, "percent_on_the_guest": 0}, "lowest_empty_orbital": {"eV": 1.96, "percent_on_the_guest": 2}}, "-1": {"nearest_atoms_Å": {"Se": [2.01], "As": [2.07, 2.07, 2.08]}, "guest_off_its_site_Å": 2.02, "largest_move_of_a_host_atom_Å": 0.96, "the_cell's_moment_μB": 0, "highest_filled_orbital": {"eV": 0.33, "percent_on_the_guest": 10}, "lowest_empty_orbital": {"eV": 2.38, "percent_on_the_guest": 0}}}}}, "structure": {"host": {"relaxed_in": "r²SCAN+rVV10", "relaxed_by": "our DFT code", "cell": {"a": 4.322, "b": 9.996, "c": 12.807, "beta": 109.2}, "sites": [["As", "4e", 0.108, 0.1757, 0.4892], ["As", "4e", 0.3747, 0.1973, 0.7645], ["Se", "4e", 0.1281, 0.6193, 0.5974], ["Se", "4e", 0.3178, 0.0911, 0.3468], ["Se", "4e", 0.4401, 0.702, 0.3782]], "starting_structure": "a measured one from the Crystallography Open Database"}, "defect_in_r²SCAN+rVV10": {"supercell_vectors_Å": [[0.0, 9.996, 0.0], [0.104, 0.0, 12.094], [12.967, 0.0, 0.006]], "the_16_nearest_atoms_from_the_guest_by_charge_Å": {"+1": [["As", 0.02, 0.27, -2.02], ["Se", -1.69, 0.99, 0.53], ["As", 1.02, -1.29, 1.23], ["Se", 1.9, 0.91, 0.51], ["Se", 0.11, -0.26, 3.19], ["As", -2.71, -1.06, 1.39], ["Se", -1.78, -0.98, -2.96], ["Se", 2.08, -1.1, -2.75], ["As", 3.57, 0.15, -1.23], ["As", 0.36, 3.76, -1.6], ["As", 0.37, 3.93, 1.71], ["Se", -4.22, -1.74, -0.34], ["Se", 4.25, -1.9, -0.26], ["Se", 1.84, 2.9, -3.35], ["Se", -0.17, -3.96, 2.75], ["Se", -0.24, -4.13, -2.56]], "-1": [["Se", -0.7, 1.87, -0.36], ["As", 1.88, -0.5, 0.72], ["As", -1.41, -1.28, 0.83], ["As", 0.45, 0.51, -1.97], ["Se", 1.31, 0.43, 2.86], ["Se", 3.12, 1.44, -0.11], ["Se", -3.12, -1.44, -0.83], ["Se", -2.64, 0.19, 2.39], ["Se", -1.03, -0.67, -3.51], ["As", -3.69, 0.7, -1.77], ["Se", 1.08, -3.53, 2.33], ["As", -1.49, -0.91, 4.21], ["Se", -1.16, 3.56, 2.9], ["Se", -1.39, -4.57, -0.46], ["As", 1.61, 4.37, 1.27], ["Se", 0.92, -3.69, -3.05]]}}}, "notes": {"on all the methods": ["Charges from +1 to −3 were calculated, in a supercell of 60 atoms whose images lie 10.0 Å apart. There, at one mean-value k-point, away from Γ, VASP relaxed 212 defect structures with PBEsol, and then, with r²SCAN+rVV10, the best at each charge that the defect held. A relaxation stops, often at its first step in the second functional, once it is predicted to gain under 4 meV more in the first or 8 meV in the second (16 after its first step), and that gain is counted. One that runs out of steps may have up to 50 meV left. The size correction (after Kumagai and Oba) uses a static permittivity of 7.4 to 14.9 by axis. Of the structures in PBEsol, 36 began from random distortions on the reported site, at charges of +1, 0 and −1, and six of these came to no usable end. Where PBEsol left other forms near the best there, the lowest few were relaxed in r²SCAN+rVV10 too. Last, four in PBEsol began from the best structure of a nearby charge. That stage found no clearly lower state that is counted. Since the first supercell's size can decide between close structures, one more of them, at a charge of +1, was relaxed in r²SCAN+rVV10 in a larger one too. No clearly lower state came of that. Each of three sites of Se had its own search through the charges. The numbers here are for the site Se1, on which the defect costs least in r²SCAN+rVV10, to within 0.05 eV, at a charge of +1.", "At a charge of +1, −1 and −3 at least one starting structure didn't settle, or moved atoms too far out for this cell, and is left out.", "The levels on the other sites are only for information, and are from r²SCAN+rVV10's energies in the first supercell, counted from HSE06's valence-band top. On Se2 it costs 0.56 eV more in mid-gap, and has (+1/0) at 0.89 eV; (0/−1) at 1.05 eV; (−1/−3) at 1.52 eV. On Se3 it costs 1.04 eV more in mid-gap, and has (+5/+3) at 0.19 eV; (+3/+1) at 0.25 eV; (+1/0) at 0.86 eV; (0/−1) at 1.02 eV; (−1/−3) at 1.87 eV, though that isn't settled. On Se3 the levels aren't settled, since at a charge of −3 a rearrangement reached the far half of the cell. Started from the same rearrangement, the perfect supercell gains nothing that matters in PBEsol, so the rearrangement is the defect's own, and reaches too far for this cell. So a lower state on another site may have been missed.", "At a charge of −1 it has moved so far that it is really an interstitial beside a vacancy.", "Only the nearest neighbours are listed, so longer bonds may be left out.", "An element's sites are numbered in the order in which the structure lists them.", "Every value leaves out spin–orbit coupling, which in r²SCAN+rVV10 hardly changes the host's gap.", "The host was relaxed with its symmetry kept. On a coarser k-mesh that both codes took, VASP's gap with the supercell's PAW files differs from our DFT code's in HSE06 by −0.006 eV (−0.3%), and in DD-RSH-CAM by +0.011 eV (+0.5%).", "DD-RSH-CAM's share of exact exchange comes from the electronic permittivity in r²SCAN, and wasn't made self-consistent. Fitted to the screening in the random-phase approximation on r²SCAN's bands, its inverse range is 1.20 Å⁻¹.", "The search can still miss a lower structure. In 91 settled defects of a random sample, twelve further random starting structures at each charge that they held lowered the least energy at some Fermi level by over 0.1 eV in 11, in r²SCAN's first supercell. The median of those falls was 0.4 eV (17% of the gap), and the largest 1.9 eV. Counting unstable charges too, 27 of 424 states fell by over 0.1 eV. This record's values include no such further random structures.", "To scale any error here, 0.1 eV is 5% of this crystal's gap in HSE06. The tests and other runs of ours that the methods' notes cite mostly used earlier builds of the programs."], "on r²SCAN+rVV10": ["Aligned by the mean electrostatic potential, HSE06's valence-band top lies 0.25 eV below r²SCAN+rVV10's, and its conduction-band bottom 0.26 eV above r²SCAN+rVV10's, whose gap is 1.48 eV with the supercell's settings. Unless it is said below, a deep level stays put while those edges move, so its depth changes by that edge's shift.", "With r²SCAN+rVV10, VASP also relaxed the states that are stable or nearly so in a larger supercell, of 120 atoms whose images lie 15.7 Å apart, and corrected them likewise. That changed their energies by −0.05 eV at +1, −0.02 eV at 0, +0.02 eV at 0 with the hole trapped and −0.07 eV at −1. In that cell they and the perfect crystal were last relaxed with four k-points in place of one, which by itself changed their energies by up to 0.01 eV, except that a state with a trapped or a widely spread carrier kept one, and takes that change from a state without it. The results include those changes, while the structures and the relaxation that follows a capture are the first cell's. Any other charge takes the change of the nearest one that was repeated without a trapped carrier. Counting from the valence-band top, the first cell alone gave (+1/−1) at 0.81 eV.", "The level (+1/−1) takes more than one electron at once (negative U), and there the charge 0 lies 0.18 eV higher.", "At a charge of −1, it has 1 Se at 2.03 Å and 3 As at 2.08 Å, where Se had 2 As at 2.39 to 2.42 Å, and lies 2.0 Å off the site, and one As atom has moved 0.9 Å towards the defect's site. At a charge of +1, it has 2 As at 2.04 Å and 2 Se at 2.04 to 2.17 Å, where Se had 2 As at 2.39 to 2.42 Å, and lies 1.9 Å off the site, and one As atom has moved 1.0 Å off its site.", "At a charge of −3 it or the atoms near it can rearrange, but the best such structure that was found misses being stable by 0.72 eV where it comes nearest: it has 1 Se at 2.02 Å and 3 As at 2.08 Å, where Se had 2 As at 2.39 to 2.42 Å, and lies 2.1 Å off the site, and one As atom has moved 1.0 Å off its site.", "At a charge of +1 the defect can capture an electron from the conduction-band bottom, which frees 1.02 eV. Its luminescence isn't settled, since with the atoms held the charge of 0 didn't stay on the defect, so these numbers are only for information. The atoms then move, by 15.1 amu^½ Å in mass-weighted distance, and give 0.53 eV to phonons, so the emission peaks at 0.49 eV. Of that relaxation, 0.02 eV is the correction for the cell's size, mostly for the ions' polarisation beyond it. The motion and its forces are only those within the cell. Any error in HSE06's gap passes into these energies. So this capture's relaxation probably includes a step from one well to another, which one pair of parabolas doesn't describe, and no phonon energy, Huang–Rhys factor, barrier or width is given. This capture is at the level (+1/0), 0.98 eV above the valence-band top and 1.02 eV below the conduction-band bottom. That isn't among the levels above, since the state at a charge of 0 misses being stable by 0.18 eV where it comes nearest. In that state, with one unpaired electron and 41% of the atoms' spin on one Se and one As, it has 1 Se at 1.99 Å and 3 As at 2.09 to 2.12 Å, where Se had 2 As at 2.39 to 2.42 Å, and lies 2.0 Å off the site, and one As atom has moved 0.9 Å towards the defect's site.", "The chemical potentials rest on energies at 0 K in r²SCAN+rVV10, by our DFT code, of the elements, the host and any competing phases, each relaxed within its symmetry and searched for lower magnetic states in small cells. Those phases were picked from lists of known and predicted crystals by earlier calculations and learned potentials' estimates, so one may have been missed. Unmeasured cells that seem to be only the host with a little of the guest weren't counted."], "on HSE06": ["Our DFT code then relaxed the perfect cell and five of the defect's structures in HSE06, on the same lattice but without dispersion forces. The perfect cell's atoms moved by up to 0.04 Å, which gained 0.12 eV, and the defect's structures were given the same moves beforehand. The valence-band top and the gap of 2.04 eV are HSE06's by our DFT code for the crystal's own cell, whose atoms were relaxed likewise, but on a k-mesh and with its symmetry kept. That widened the gap by 0.04 eV.", "At each structure's end our DFT code searched for a lower electronic state, with the net spin free. The atoms were held in that search, so it can miss a state that is lower only once they have moved. For the states that count it found none more than 0.03 eV lower.", "With r²SCAN+rVV10, VASP also relaxed the states that are stable or nearly so in a larger supercell, of 120 atoms whose images lie 15.7 Å apart, and corrected them likewise. That changed their energies by −0.05 eV at +1, −0.02 eV at 0 and −0.07 eV at −1. In that cell they and the perfect crystal were last relaxed with four k-points in place of one, which by itself changed their energies by up to 0.01 eV, except that a state with a trapped or a widely spread carrier kept one, and takes that change from a state without it. HSE06 wasn't run in that cell, and its energies at those charges are given the same changes. Any other charge takes the change of the nearest one that was repeated without a trapped carrier. Where its own hole is spread and not trapped, that state takes the change of the one without it.", "As the Fermi level rises through the gap, the defect's charge goes from +1 to −1. (+1/−1) lies 0.86 eV above the valence-band top and 1.17 eV below the conduction-band bottom. It takes more than one electron at once (negative U), and there the charge 0 lies 0.29 eV higher.", "Counting from the valence-band top, the study from r²SCAN+rVV10's energies, in HSE06's gap of 2.00 eV on r²SCAN's structure, has (+1/−1) at 0.80 eV.", "At a charge of −1, it has 1 Se at 2.01 Å and 3 As at 2.07 Å, where Se had 2 As at 2.38 to 2.41 Å, and lies 2.0 Å off the site, and one As atom has moved 1.0 Å off its site. At a charge of +1, it has 2 Se at 2.02 to 2.16 Å and 2 As at 2.04 Å, where Se had 2 As at 2.38 to 2.41 Å, and lies 1.8 Å off the site, and one As atom has moved 1.0 Å off its site.", "At a charge of −3 it can rearrange, but the best such structure that was found misses being stable by 0.48 eV where it comes nearest: it has 1 Se at 2.01 Å and 3 As at 2.07 Å, where Se had 2 As at 2.38 to 2.41 Å, and lies 2.1 Å off the site, and one As atom has moved 1.0 Å off its site.", "The defect's own relaxation in HSE06 gained 0.03 eV at +1, 0.01 eV at 0, 0.03 eV at −1 and 0.05 eV at −3.", "The following capture's numbers are only for information, and aren't settled, since one of its two states isn't counted as stable. Of that relaxation, 0.02 eV is the correction for the cell's size, mostly for the ions' polarisation beyond it. The motion and its forces are only those within the cell. Any error in HSE06's gap passes into these energies. So this capture's relaxation probably includes a step from one well to another, which one pair of parabolas doesn't describe, and no phonon energy, Huang–Rhys factor, barrier or width is given. That isn't among the levels above, since the state at a charge of 0 misses being stable by 0.29 eV where it comes nearest. In that state, with one unpaired electron and 46% of the atoms' spin on one Se and one As, it has 1 Se at 1.97 Å and 3 As at 2.10 Å, where Se had 2 As at 2.38 to 2.41 Å, and lies 2.0 Å off the site, and one As atom has moved 0.9 Å towards the defect's site."], "on DD-RSH-CAM": ["Our DFT code then relaxed the perfect cell and five of the defect's structures in DD-RSH-CAM, on the same lattice but without dispersion forces. The perfect cell's atoms moved by up to 0.04 Å, which gained 0.13 eV, and the defect's structures were given the same moves beforehand. The valence-band top and the gap of 2.16 eV are DD-RSH-CAM's by our DFT code for the crystal's own cell, whose atoms were relaxed likewise, but on a k-mesh and with its symmetry kept. That widened the gap by 0.04 eV. DD-RSH-CAM's share of exact exchange falls from 100% at short range to 11% at long range, which is the inverse of the crystal's electronic permittivity, and is half way between at 0.4 Å.", "At each structure's end our DFT code searched for a lower electronic state, with the net spin free. The atoms were held in that search, so it can miss a state that is lower only once they have moved. For the states that count it found none more than 0.03 eV lower.", "With r²SCAN+rVV10, VASP also relaxed the states that are stable or nearly so in a larger supercell, of 120 atoms whose images lie 15.7 Å apart, and corrected them likewise. That changed their energies by −0.05 eV at +1, −0.02 eV at 0 and −0.07 eV at −1. In that cell they and the perfect crystal were last relaxed with four k-points in place of one, which by itself changed their energies by up to 0.01 eV, except that a state with a trapped or a widely spread carrier kept one, and takes that change from a state without it. DD-RSH-CAM wasn't run in that cell, and its energies at those charges are given the same changes. Any other charge takes the change of the nearest one that was repeated without a trapped carrier. Where its own hole is spread and not trapped, that state takes the change of the one without it.", "As the Fermi level rises through the gap, the defect's charge goes from +1 to −1. (+1/−1) lies 0.94 eV above the valence-band top and 1.22 eV below the conduction-band bottom. It takes more than one electron at once (negative U), and there the charge 0 lies 0.28 eV higher.", "Counting from the valence-band top, the study from r²SCAN+rVV10's energies, in HSE06's gap of 2.0 eV, has (+1/−1) at 0.80 eV. That puts (+1/−1) 1.20 eV below HSE06's conduction-band bottom.", "At a charge of −1, it has 1 Se at 2.01 Å and 3 As at 2.08 Å, where Se had 2 As at 2.38 to 2.41 Å, and lies 2.0 Å off the site, and one As atom has moved 1.0 Å off its site. At a charge of +1, it has 2 Se at 2.02 to 2.16 Å and 2 As at 2.04 Å, where Se had 2 As at 2.38 to 2.41 Å, and lies 1.8 Å off the site, and one As atom has moved 1.0 Å off its site.", "At a charge of −3 it can rearrange, but the best such structure that was found misses being stable by 0.35 eV where it comes nearest: it has 1 Se at 2.01 Å and 3 As at 2.08 Å, where Se had 2 As at 2.38 to 2.41 Å, and lies 2.1 Å off the site, and one As atom has moved 1.0 Å off its site.", "The defect's own relaxation in DD-RSH-CAM gained 0.03 eV at +1, 0.02 eV at 0, 0.03 eV at −1 and 0.05 eV at −3.", "The following capture's numbers are only for information, and aren't settled, since one of its two states isn't counted as stable. At a charge of 0 the defect can capture a hole from the valence-band top, which frees 1.22 eV. Of that relaxation, 0.02 eV is the correction for the cell's size, mostly for the ions' polarisation beyond it. The motion and its forces are only those within the cell. Any error in DD-RSH-CAM's gap passes into these energies. So this capture's relaxation probably includes a step from one well to another, which one pair of parabolas doesn't describe, and no phonon energy, Huang–Rhys factor, barrier or width is given. This capture is at the level (+1/0), 1.22 eV above the valence-band top and 0.94 eV below the conduction-band bottom. That isn't among the levels above, since the state at a charge of 0 misses being stable by 0.28 eV where it comes nearest. In that state, with one unpaired electron and 46% of the atoms' spin on one Se and one As, it has 1 Se at 1.97 Å and 3 As at 2.09 to 2.11 Å, where Se had 2 As at 2.38 to 2.41 Å, and lies 2.0 Å off the site, and one As atom has moved 0.9 Å towards the defect's site."]}, "run_times": ["HSE06 single point, with a search for lower states, in our DFT code, 2 runs (60 atoms): 263 to 299 s each on 8 vCPUs (AMD EPYC, Intel Xeon).", "HSE06 relaxation, with a search for lower states, in our DFT code, 6 runs (60 atoms): 295 to 1,231 s each on 8 vCPUs (AMD EPYC, Intel Xeon).", "HSE06 band edges of the host in our DFT code (20 atoms): 18 s on 16 vCPUs (AMD EPYC).", "HSE06 relaxation of the host's own cell in our DFT code (20 atoms): 133 s on 8 vCPUs (Intel Xeon).", "HSE06 band edges of the host in our DFT code (20 atoms): 52 s on 8 vCPUs (AMD EPYC).", "DD-RSH-CAM single point, with a search for lower states, in our DFT code, 2 runs (60 atoms): 180 to 1,129 s each on 8 vCPUs (AMD EPYC, Intel Xeon).", "DD-RSH-CAM relaxation, with a search for lower states, in our DFT code, 6 runs (60 atoms): 596 to 1,338 s each on 8 vCPUs (AMD EPYC, Intel Xeon).", "DD-RSH-CAM band edges of the host in our DFT code (20 atoms): 24 s on 16 vCPUs (AMD EPYC).", "DD-RSH-CAM relaxation of the host's own cell in our DFT code (20 atoms): 84 s on 8 vCPUs (AMD EPYC).", "DD-RSH-CAM band edges of the host in our DFT code (20 atoms): 127 s on 8 vCPUs (Intel Xeon).", "HSE06 single point of a reference in our DFT code, 2 runs (3 to 12 atoms): 17 to 18 s each on 8 vCPUs (AMD EPYC).", "r²SCAN+rVV10 single point, with a search for lower states, in our DFT code, 3 runs (60 atoms): 76 to 88 s each on 8 vCPUs (AMD EPYC, Intel Xeon).", "r²SCAN+rVV10 single point of a reference in our DFT code, 2 runs (3 to 12 atoms): 3 s each on 8 vCPUs (AMD EPYC)."]}